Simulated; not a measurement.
{"formula": "LiI", "space_group": "Fm-3m", "property": "the electronic and static permittivities, Born charges and optical vibrations at Γ", "method": {"name": "the dielectric response, starting from the crystal as relaxed in revPBE+D3", "program": "our DFT code", "run_in": "revPBE+D3", "as_run": ["Our DFT code calculated the response to a field and the vibrations at Γ by perturbation theory in revPBE+D3, for the relaxed crystal."], "by_quantity": ["birefringence: revPBE+D3, of the electrons alone, at long wavelengths; in size", "refractive index: revPBE+D3, of the electrons alone, at long wavelengths"], "in_general": "Perturbation theory gives the electronic permittivity and, except in most magnets, the Born charges. Where it can't take the ground state's functional, another stands in. Harmonic vibrations give the ions' part. Against measurements, r²SCAN's electronic permittivity was typically 5% off (HSE06's 2%), at worst 31% high or 66% low, and the top frequency 3%. Across 120 crystals, r²SCAN's static permittivity was typically 4% off below 20, and 21% above. Our DFT code gives the electrons' response and force constants. A repeat uses VASP. Our own scripts take slopes where runs give only forces or Berry phases, impose symmetry and sum rules, find the modes, and apply Gonze and Lee's formulas."}, "notes": ["Our DFT code calculated the response to a field and the vibrations at Γ by perturbation theory in revPBE+D3, for the relaxed crystal."], "structure": {"cell": {"a": 5.81}, "sites": [["Li", "4a", 0, 0, 0], ["I", "4b", 0.5, 0.5, 0.5]], "relaxed_in": "revPBE+D3", "starting_structure": "a measured one from the Crystallography Open Database"}, "values": {"electronic_permittivity": 4.37, "static_permittivity": 11.6, "refractive_index": 2.092, "birefringence": 0, "lowest_optical_vibration_at_Γ_in_cm⁻¹": 188, "highest_vibration_at_Γ_without_the_longitudinal_shift_in_cm⁻¹": 188, "highest_vibration_at_Γ_with_the_longitudinal_shift_in_cm⁻¹": 306}, "notes_on_the_results": {"notes": ["Electronic permittivity ε∞, with the ions held: 4.37. Well below the gap and above the vibrations, the mean gives a refractive index of 2.092.", "Born charges in e, as means over directions: Li +1.29, I −1.29.", "Static permittivity, with the ions free and the cell held: 11.6. The ions' part comes from the vibration at 188 cm⁻¹, whose kinetic energy is 95% Li.", "Optical vibrations at Γ, without the longitudinal shift, in cm⁻¹: 188* (×3). Those marked * are infrared-active. With the field that a long polar wave brings, the highest frequency in any direction is 306 cm⁻¹."]}, "run_times": {"this_calculation": ["Our DFT code, revPBE+D3 DFPT Γ-point phonons, permittivity and Born charges with their ground state (2 atoms, 6×6×6 k-mesh, 6×6×6 k-mesh for the field's response in a reduced basis): 10 s on 4 vCPUs (Intel Xeon)."]}}